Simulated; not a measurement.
{"formula": "Sr2Pd3PtGe4", "space_group": "P-4m2", "property": "Bader charges", "method": {"name": "r²SCAN, with Bader's analysis of the density", "program": "our DFT code", "known_error": "In our tests on over 100 crystals, our DFT code's and VASP's mean charges of an element differed by 0.01 e in the median, and by about 0.3 e at most, in perchlorates, where our DFT code's match a calculation with all the electrons."}, "notes": ["Sites are numbered by element in the order of the structure's list, and are given only where an element's atoms differ by 0.05 e or more.", "A Bader charge is not an oxidation state: in a salt it's usually smaller, and in an alloy it also counts how the atoms share the space.", "Our own script averages the atoms' charges, and gives any maximum of the density on a bond between two like atoms of a non-metal or metalloid to those atoms.", "Electrons between the atoms, as in an electride, count as an atom's unless the density has a maximum there.", "The values leave out spin–orbit coupling."], "values": {"mean_charges_e": {"Sr": 1.42, "Pd": -0.7, "Pt": -0.96, "Ge": 0.05}, "charges_of_unlike_sites_e": {"Pd1": -0.49, "Pd2": -0.8, "Ge1": 0.0, "Ge2": 0.0, "Ge3": 0.11}, "mean_basin_volumes_Å3": {"Sr": 18.0, "Pd": 21.3, "Pt": 23.8, "Ge": 18.4}}, "structure": {"cell": {"a": 4.378, "c": 10.309}, "sites": [["Sr", "2g", 0, 0.5, 0.2532], ["Pd", "1a", 0, 0, 0], ["Pd", "2g", 0, 0.5, 0.6281], ["Pt", "1b", 0.5, 0.5, 0], ["Ge", "1c", 0.5, 0.5, 0.5], ["Ge", "1d", 0, 0, 0.5], ["Ge", "2g", 0, 0.5, 0.8765]], "relaxed_in": "r²SCAN", "starting_structure": "a calculated one from the Alexandria database"}, "ground_state": {"method": "r²SCAN", "program": "our DFT code", "energy_above_hull_meV_per_atom": 31, "magnetic_order": "none"}, "run_times": {"this_property": ["Our DFT code, r²SCAN single point with Bader charges (10 atoms, 432 k-points): 47 s on 4 vCPUs (AMD EPYC)."]}}